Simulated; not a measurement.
{"formula": "La2AlCrS6", "space_group": "P2_1/c", "property": "band gap and magnetic moments under pressure", "method": {"name": "r²SCAN, from cells of slightly less and more volume with the shape and atoms relaxed, at 0 K", "program": "dft", "known_error": "In our tests of r²SCAN on nine mostly stiff crystals without moments, the gap's dE/d ln V was on average 1.0 eV from the measured one and its dE/dP 7 meV per GPa, though a soft crystal's error per GPa can be many times that, and those tests say nothing of a magnet's slopes."}, "notes": ["The remaining notes are on the crystal's structure and ground state.", "r²SCAN can choose the wrong magnetic order, or give one to a crystal that really has none."], "caution": "The crystal's structure or ground state is in some doubt; see the notes after the results.", "structure": {"cell": {"a": 6.442, "b": 6.902, "c": 11.28, "beta": 124.65}, "sites": [["La", "4e", 0.2783, 0.0907, 0.749], ["Al", "2a", 0, 0, 0], ["Cr", "2d", 0.5, 0, 0.5], ["S", "4e", 0.1532, 0.0107, 0.2489], ["S", "4e", 0.2369, 0.6937, 0.046], ["S", "4e", 0.3563, 0.1927, 0.046]], "relaxed_in": "r²SCAN", "starting_structure": "a calculated one from the Alexandria database"}, "values": {"gap_slope_with_pressure_meV_per_GPa": 26.3, "gap_slope_with_log_volume_eV": -2.25, "least_direct_gap_slope_with_log_volume_eV": -2.25, "log_moment_slope_with_log_volume": 0.33, "hydrostatic_bulk_modulus_GPa": 85.5}, "ground_state": {"method": "r²SCAN", "program": "dft", "energy_above_hull_meV_per_atom": 51, "band_gap_eV": 1.23, "magnetic_order": "ferromagnetic"}, "notes_on_the_results": {"notes": ["With 2% less and more volume (steps of 0.02 in ln V), and the shape and atoms relaxed, in the same magnetic order, the pressure changes by +1.78 and −1.64 GPa, which is a bulk modulus of 85.5 GPa. Each 1% of volume changes a by 0.42%, b by 0.34% and c by 0.29%, and the angles too.", "The r²SCAN gap changes by +44 meV when squeezed and by −46 meV when stretched, so dE/d ln V is −2.25 eV and dE/dP is 26.3 meV per GPa.", "The gap stays direct, so the least direct gap has nearly the same slope.", "The integral of the spin density's size, which is 0.36 μB per atom, changes by −0.64% when squeezed and by +0.68% when stretched, so d ln m/d ln V is 0.33. The net moment doesn't change.", "The remaining notes are on the crystal's structure and ground state.", "Without a U, the gap in r²SCAN of a compound with moments on an open d shell can be several times too narrow."]}, "run_times": {"this_property": ["r²SCAN relaxation in a fixed cell, 9 runs (20 atoms, 96 k-points, spin-polarised): from 20 s (1 step) to 50 s (4 steps) on 16 vCPUs (AMD EPYC), summing to 5.7 min.", "r²SCAN single point with band energies, 3 runs (20 atoms, 96 k-points, bands at 56 k-points, spin-polarised): 31 to 34 s each on 16 vCPUs (AMD EPYC), summing to 97 s.", "Together these used 2.0 vCPU-hours."]}}